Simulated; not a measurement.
{"formula": "SnV3O8", "space_group": "P1", "property": "relaxed structure and formation energy", "method": {"name": "r²SCAN+U (U = 1 eV on V)", "program": "dft", "known_error": "On oxides and halides with a U in our tests, it missed measured formation enthalpies by 0.03 eV per atom and volumes by 1% on average. Its competing phases and elements may have used any of our builds. Put on one zero, their energies agreed within 0.13 meV per atom in nine of ten, but about one magnetic run in fifty ended in another state."}, "notes": ["A learned potential took the relaxation's first steps, and DFT finished it. No distortion of lower symmetry was looked for, except any that an order of spins or orbitals brings, so the crystal may be unstable against one.", "The values with spin–orbit coupling rest on a further run, with no atom moved and the spins started along c. All the others leave it out.", "The hull is built from a list of measured and predicted phases of these elements, in the same method. Most of those were relaxed by a learned potential and then loosely by DFT, which in a few left the potential's cell as it was.", "The energies of the metals with a U, and of O₂, F₂ and Cl₂, each have a shift that is fitted to measured formation enthalpies.", "A label such as V1 counts that element's sites, in the structure's order.", "The formation energy is relative to grey Sn, V's fitted energy and O₂'s fitted energy.", "In our tests on six oxides and oxyhalides of Ti or V with one d electron, the gap in r²SCAN with a U was 0.1 to 0.7 eV too narrow in three, but about 0.8 too wide in the three whose measured gaps are only 0.1 to 0.2 eV.", "r²SCAN+U can choose the wrong magnetic order, or give one to a crystal that really has none.", "A U can give moments to a compound with one d electron that really has none, as it does the metal SrVO₃, and VO₂, whose ions really pair.", "With a U, an order of the d orbitals can distort a crystal far more than it really does."], "caution": "Some of these results are doubtful; see the notes after them.", "values": {"formation_energy_eV_per_atom": -2.309, "energy_above_hull_meV_per_atom": 32, "band_gap_eV": 0.95, "gap_is_direct": false, "least_direct_gap_eV": 1.03, "density_g_per_cm3": 5.34, "volume_Å3_per_atom": 10.35, "magnetic_order": "ferromagnetic", "kind_of_order_is_decided_in_this_method": true, "net_moment_μB_per_formula_unit": 3.0, "formation_energy_with_spin_orbit_eV_per_atom": -2.307, "band_gap_with_spin_orbit_eV": 0.96, "dimensions_of_bonding": 3, "is_polar": true, "nearest_neighbours_Å": {"V–O": 1.73, "Sn–O": 2.0}, "neighbours": {"Sn": "6 O at 2.00 to 2.15 Å [SnO₆ octahedron, angles 79 to 103°]", "V1 and V3": "6 O at 1.73 to 2.23 Å [VO₆ octahedron, uneven bonds, angles 76 to 108°]", "V2": "6 O at 1.82 to 2.07 Å [VO₆ octahedron, uneven bonds, angles 78 to 104°]", "O1, O2 and O8": "2 V at 1.82 to 2.01 Å and 1 Sn at 2.03 to 2.15 Å", "O3": "3 V (1 at 1.73, 1 at 2.07 and 1 at 2.15 Å)", "O4 and O5": "2 V at 1.90 to 1.98 Å and 1 Sn at 2.00 to 2.03 Å", "O6": "3 V (1 at 1.90, 1 at 1.94 and 1 at 2.01 Å)", "O7": "2 V at 1.74 and 2.23 Å and 1 Sn at 2.08 Å"}, "shortest_distances_of_other_pairs_Å": {"V–V": 2.98, "Sn–V": 3.03}, "lowest_mixture_of_other_formulas": [{"formula": "VO2", "space_group": "P2_1/c", "share_of_atoms": 0.75, "formation_energy_eV_per_atom": -2.465, "structure_is_from": "our own calculations"}, {"formula": "SnO2", "space_group": "P4_2/mnm", "share_of_atoms": 0.25, "formation_energy_eV_per_atom": -1.968, "structure_is_from": "the Materials Project"}], "energy_above_that_mixture_meV_per_atom": 32}, "structure": {"cell": {"a": 4.534, "b": 4.988, "c": 5.494, "alpha": 89.26, "beta": 89.34, "gamma": 89.15}, "sites": [["Sn", "1a", 0, 0, 0], ["V", "1a", 0.021, 0.5216, 0.346], ["V", "1a", 0.5043, 0.0197, 0.5032], ["V", "1a", 0.5152, 0.4917, 0.8309], ["O", "1a", 0.2299, 0.6506, 0.0481], ["O", "1a", 0.2344, 0.1705, 0.297], ["O", "1a", 0.2639, 0.6719, 0.5398], ["O", "1a", 0.2798, 0.1882, 0.7733], ["O", "1a", 0.7086, 0.8364, 0.7685], ["O", "1a", 0.7274, 0.3363, 0.5408], ["O", "1a", 0.7616, 0.3553, 0.0416], ["O", "1a", 0.7722, 0.8322, 0.2907]], "relaxed_in": "r²SCAN+U (U = 1 eV on V)", "before_relaxation": {"source": "a calculated one from the Alexandria database", "space_group": "P2", "cell": {"a": 4.61, "b": 5.573, "c": 5.032, "beta": 90.71}, "sites": [["Sn", "1a", 0, 0, 0], ["V", "1b", 0, 0.3371, 0.5], ["V", "1c", 0.5, 0.5008, 0], ["V", "1d", 0.5, 0.8213, 0.5], ["O", "2e", 0.2312, 0.2946, 0.8303], ["O", "2e", 0.2317, 0.0483, 0.352], ["O", "2e", 0.2677, 0.5387, 0.329], ["O", "2e", 0.2858, 0.7712, 0.8208]]}}, "notes_on_the_results": {"notes": ["The crystal's relaxation began in space group P2 with 12 atoms in the primitive cell, and didn't keep that symmetry.", "Another structure of this formula, one from Alexandria in space group P2, lies 9 meV per atom above the crystal.", "Occupations of the d shells' natural orbitals, out of 1 for each spin, with U = 1 eV on V: V1, majority 0.94, 0.35, 0.32, 0.29, 0.25 and minority 0.29, 0.26, 0.19, 0.17, 0.09; V2, majority 0.95, 0.35, 0.30 × 2, 0.23 and minority 0.30, 0.27, 0.18, 0.15, 0.10; V3, majority 0.96, 0.34, 0.29, 0.26, 0.24 and minority 0.29, 0.28, 0.19, 0.17, 0.11.", "The electrons with a U may settle in several states, and this is the lowest that a search found in this cell. The orbitals with a U have less symmetry than the starting structure, and the atoms were free to follow.", "The band gap is indirect, from the zone-boundary point k = (0, 0.5, 0) to a point near k = (0.19, 0.17, −0.18). Both edges of the gap belong to the majority spin. The least direct gap within one spin lies at a point near k = (−0.29, 0.13, 0.12). Here k is in the reciprocal axes of the conventional cell."]}, "run_times": {"relaxation_and_ground_state": ["The learned potential PET-OMat, first guess at the structure, which DFT may not use (12 atoms): 10 s on 4 vCPUs (Intel Xeon).", "r²SCAN+U single point, 8 runs (12 atoms): from 10 s (144 k-points, light settings) to 75 s (384 k-points, spin-polarised) on 4 vCPUs, summing to 3.5 min.", "r²SCAN+U single point, 37 runs (spin-polarised, light settings): from 9 s (12 atoms, 144 k-points) to 41 s (48 atoms, 40 k-points) on 16 vCPUs (AMD EPYC), summing to 11 min.", "r²SCAN+U search for the lowest filling of the orbitals, 3 runs (12 atoms, 24 k-points, spin-polarised, light settings): 19 to 69 s each on 4 vCPUs, summing to 2.0 min.", "r²SCAN+U relaxation, 2 runs (12 atoms, 144 k-points, spin-polarised): 2.6 min (8 steps) and 4.2 min (17 steps) on 4 vCPUs (Intel Xeon).", "r²SCAN+U relaxation, 3 runs (12 atoms, spin-polarised): from 16 s (144 k-points, 5 steps) to 30 s (320 k-points, 2 steps) on 16 vCPUs (AMD EPYC), summing to 66 s.", "r²SCAN+U relaxation (24 atoms, 160 k-points, spin-polarised, 6 steps): 7 s on one H100 GPU.", "r²SCAN+U single point with band energies, 2 runs (12 atoms, 320 k-points, spin-polarised): 42 s (bands at 15 k-points) and 3.3 min (bands at 485 k-points) on 4 vCPUs.", "r²SCAN+U single point with band energies (12 atoms, 320 k-points, bands at 38 k-points, spin-polarised): 4 s on one H100 GPU.", "r²SCAN+U single point with band energies (12 atoms, 96 k-points, bands at 22 k-points, spin-polarised): 12 s on 16 vCPUs (AMD EPYC).", "r²SCAN+U+SOC single point with band energies (12 atoms, 96 k-points, bands at 22 k-points): 64 s on 16 vCPUs (AMD EPYC).", "Together these used 4.6 vCPU-hours and 11 s of an H100."]}}